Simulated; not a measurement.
{"series": "A film of tetragonal (P4mm) PbTiO₃ (001), 17 cation planes thick, ending in TiO₂, at the polar bulk's lattice, between two like electrodes, with Hf in place of all the outermost cations at the top face", "what_changes": "both electrodes", "about": "These values are gathered from the members' own records, and the series may have further members that aren't given here. A pair of members is compared in the methods that have both. The methods disagree on it if two put it in opposite orders, each by more than any stated margin, and it's otherwise too close to tell if one is within that margin. Signs are counted likewise. A percentage is null where the mean size is within the margin. Agreement between methods doesn't show that they're right.", "quantities": [{"quantity": "the electron barrier at the top electrode, with the polarisation pointing towards it, with HSE06's band edges, in eV", "methods_and_checks": ["Each is a shorted, periodic stack at 0 K, relaxed in r²SCAN+rVV10 in VASP from one domain, with interfaces that the learned potential PET-MAD proposed. The other methods are single points on that structure. The electrodes are strained onto the film, by amounts and in cells that can differ between members. An alloy is one ordered arrangement. A stack with an electrode of pure Fe, Co or Ni has collinear spin, and any other has no spin, even if it's magnetic. A barrier is the distance from the Fermi level to the film's band edge, extrapolated to its outermost cations along the straight line of the electrostatic potential at its middle's atoms, whose slope is the field. In a polar (001) fluorite that line is fitted with a tail from each face, which falls to 31% a plane, so its field is the one that the middle would have without the faces' distortions. The values with HSE06's edges are r²SCAN+rVV10's, moved by HSE06's shift of the edge in the film's bulk, so for one bulk their changes are r²SCAN+rVV10's own. These ideal interfaces miss our marks against measured ones, which are rough, oxidised and full of defects. Our 52 barriers with HSE06's edges are a mean of 0.6 eV (28%) off, counting three that we couldn't calculate as wholly wrong, and their changes between electrodes 0.47 eV (94%), with 71% of signs right. In GaN the Fermi level always came out too near the valence band, by up to 1.2 eV. In our own tests, HSE06 in the whole stack differed from its edges alone by a mean of 0.15 eV, and by up to 0.7 (25%). An electrode twice as thick moved two stacks' barriers by up to 0.07 eV (3%), and Quantum ESPRESSO matched VASP's PBEsol barriers to a mean of 0.01 eV (under 1%). Faces of nearly the same energy can have very different barriers, and the search can miss a lower one. Between HfO₂, Hf₀.₅Zr₀.₅O₂ and ZrO₂ on one electrode, beyond the usual shift between those films, 30% of the barriers differed by over 0.25 eV (14% of their mean), and the worst by 2.5 eV, which can reverse the change on switching. So such a difference may come from the face that was found, and not from the film or electrode."], "members": [{"member": "Pt(001)", "note": "Its cell has 15 Å², with an electrode strained by up to 1%. It has doubts on the k-mesh and a band edge that may pin a lower method.", "HSE06's edges on r²SCAN+rVV10's line-up": 2.24}, {"member": "SrO-ended SrRuO₃(001)", "note": "Its cell has 15 Å², with an electrode strained by up to 1%. It has doubts on the k-mesh, spin and carriers that may spill into the film in r²SCAN+rVV10. ", "HSE06's edges on r²SCAN+rVV10's line-up": 0.71}]}, {"quantity": "the electron barrier at the top electrode, with the polarisation pointing towards it, in eV", "methods_and_checks": ["Each is a shorted, periodic stack at 0 K, relaxed in r²SCAN+rVV10 in VASP from one domain, with interfaces that the learned potential PET-MAD proposed. The other methods are single points on that structure. The electrodes are strained onto the film, by amounts and in cells that can differ between members. An alloy is one ordered arrangement. A stack with an electrode of pure Fe, Co or Ni has collinear spin, and any other has no spin, even if it's magnetic. A barrier is the distance from the Fermi level to the film's band edge, extrapolated to its outermost cations along the straight line of the electrostatic potential at its middle's atoms, whose slope is the field. In a polar (001) fluorite that line is fitted with a tail from each face, which falls to 31% a plane, so its field is the one that the middle would have without the faces' distortions. These ideal interfaces miss our marks against measured ones, which are rough, oxidised and full of defects. Our 52 barriers with HSE06's edges are a mean of 0.6 eV (28%) off, counting three that we couldn't calculate as wholly wrong, and their changes between electrodes 0.47 eV (94%), with 71% of signs right. In GaN the Fermi level always came out too near the valence band, by up to 1.2 eV. In our own tests, HSE06 in the whole stack differed from its edges alone by a mean of 0.15 eV, and by up to 0.7 (25%). An electrode twice as thick moved two stacks' barriers by up to 0.07 eV (3%), and Quantum ESPRESSO matched VASP's PBEsol barriers to a mean of 0.01 eV (under 1%). Faces of nearly the same energy can have very different barriers, and the search can miss a lower one. Between HfO₂, Hf₀.₅Zr₀.₅O₂ and ZrO₂ on one electrode, beyond the usual shift between those films, 30% of the barriers differed by over 0.25 eV (14% of their mean), and the worst by 2.5 eV, which can reverse the change on switching. So such a difference may come from the face that was found, and not from the film or electrode."], "members": [{"member": "Pt(001)", "note": "Its cell has 15 Å², with an electrode strained by up to 1%. It has doubts on the k-mesh and a band edge that may pin a lower method.", "r²SCAN+rVV10": 1.72, "PBEsol": 1.44, "LDA": 1.37, "RPBE": 1.48, "TASK": 1.95}, {"member": "SrO-ended SrRuO₃(001)", "note": "Its cell has 15 Å², with an electrode strained by up to 1%. It has doubts on the k-mesh, spin and carriers that may spill into the film in r²SCAN+rVV10. ", "r²SCAN+rVV10": 0.19, "PBEsol": -0.08, "LDA": -0.14, "RPBE": -0.01, "TASK": 0.3}], "agreement": {"margin": 0.05, "all methods": {"on_each_pair's_order": {"disagree": 0}}, "PBEsol against r²SCAN+rVV10": {"on_each_pair's_order": {"disagree": 0}, "mean_difference": -0.275, "mean_absolute_difference_as_percent_of_the_mean_size": 28.8, "mean_absolute_difference_in_changes_between_members_as_percent_of_their_mean_size": 0.7}, "LDA against r²SCAN+rVV10": {"on_each_pair's_order": {"disagree": 0}, "mean_difference": -0.34, "mean_absolute_difference_as_percent_of_the_mean_size": 35.6, "mean_absolute_difference_in_changes_between_members_as_percent_of_their_mean_size": 1.3}, "RPBE against r²SCAN+rVV10": {"on_each_member's_sign": {"disagree": 0}, "on_each_pair's_order": {"disagree": 0}, "mean_difference": -0.22, "mean_absolute_difference_as_percent_of_the_mean_size": 23.0, "mean_absolute_difference_in_changes_between_members_as_percent_of_their_mean_size": 2.6}, "TASK against r²SCAN+rVV10": {"on_each_member's_sign": {"agree": 2, "disagree": 0}, "on_each_pair's_order": {"disagree": 0}, "mean_difference": 0.17, "mean_absolute_difference_as_percent_of_the_mean_size": 17.8, "mean_absolute_difference_in_changes_between_members_as_percent_of_their_mean_size": 7.8}}}, {"quantity": "the electron barrier at the top electrode, with the polarisation pointing away from it, with HSE06's band edges, in eV", "methods_and_checks": ["Each is a shorted, periodic stack at 0 K, relaxed in r²SCAN+rVV10 in VASP from one domain, with interfaces that the learned potential PET-MAD proposed. The other methods are single points on that structure. The electrodes are strained onto the film, by amounts and in cells that can differ between members. An alloy is one ordered arrangement. A stack with an electrode of pure Fe, Co or Ni has collinear spin, and any other has no spin, even if it's magnetic. A barrier is the distance from the Fermi level to the film's band edge, extrapolated to its outermost cations along the straight line of the electrostatic potential at its middle's atoms, whose slope is the field. In a polar (001) fluorite that line is fitted with a tail from each face, which falls to 31% a plane, so its field is the one that the middle would have without the faces' distortions. The values with HSE06's edges are r²SCAN+rVV10's, moved by HSE06's shift of the edge in the film's bulk, so for one bulk their changes are r²SCAN+rVV10's own. These ideal interfaces miss our marks against measured ones, which are rough, oxidised and full of defects. Our 52 barriers with HSE06's edges are a mean of 0.6 eV (28%) off, counting three that we couldn't calculate as wholly wrong, and their changes between electrodes 0.47 eV (94%), with 71% of signs right. In GaN the Fermi level always came out too near the valence band, by up to 1.2 eV. In our own tests, HSE06 in the whole stack differed from its edges alone by a mean of 0.15 eV, and by up to 0.7 (25%). An electrode twice as thick moved two stacks' barriers by up to 0.07 eV (3%), and Quantum ESPRESSO matched VASP's PBEsol barriers to a mean of 0.01 eV (under 1%). Faces of nearly the same energy can have very different barriers, and the search can miss a lower one. Between HfO₂, Hf₀.₅Zr₀.₅O₂ and ZrO₂ on one electrode, beyond the usual shift between those films, 30% of the barriers differed by over 0.25 eV (14% of their mean), and the worst by 2.5 eV, which can reverse the change on switching. So such a difference may come from the face that was found, and not from the film or electrode."], "members": [{"member": "Pt(001)", "note": "Its cell has 15 Å², with an electrode strained by up to 1%. It has doubts on the k-mesh and a band edge that may pin a lower method.", "HSE06's edges on r²SCAN+rVV10's line-up": 1.1}, {"member": "SrO-ended SrRuO₃(001)", "note": "Its cell has 15 Å², with an electrode strained by up to 1%. It has doubts on the k-mesh, spin and carriers that may spill into the film in r²SCAN+rVV10. ", "HSE06's edges on r²SCAN+rVV10's line-up": 1.54}]}, {"quantity": "the electron barrier at the top electrode, with the polarisation pointing away from it, in eV", "methods_and_checks": ["Each is a shorted, periodic stack at 0 K, relaxed in r²SCAN+rVV10 in VASP from one domain, with interfaces that the learned potential PET-MAD proposed. The other methods are single points on that structure. The electrodes are strained onto the film, by amounts and in cells that can differ between members. An alloy is one ordered arrangement. A stack with an electrode of pure Fe, Co or Ni has collinear spin, and any other has no spin, even if it's magnetic. A barrier is the distance from the Fermi level to the film's band edge, extrapolated to its outermost cations along the straight line of the electrostatic potential at its middle's atoms, whose slope is the field. In a polar (001) fluorite that line is fitted with a tail from each face, which falls to 31% a plane, so its field is the one that the middle would have without the faces' distortions. These ideal interfaces miss our marks against measured ones, which are rough, oxidised and full of defects. Our 52 barriers with HSE06's edges are a mean of 0.6 eV (28%) off, counting three that we couldn't calculate as wholly wrong, and their changes between electrodes 0.47 eV (94%), with 71% of signs right. In GaN the Fermi level always came out too near the valence band, by up to 1.2 eV. In our own tests, HSE06 in the whole stack differed from its edges alone by a mean of 0.15 eV, and by up to 0.7 (25%). An electrode twice as thick moved two stacks' barriers by up to 0.07 eV (3%), and Quantum ESPRESSO matched VASP's PBEsol barriers to a mean of 0.01 eV (under 1%). Faces of nearly the same energy can have very different barriers, and the search can miss a lower one. Between HfO₂, Hf₀.₅Zr₀.₅O₂ and ZrO₂ on one electrode, beyond the usual shift between those films, 30% of the barriers differed by over 0.25 eV (14% of their mean), and the worst by 2.5 eV, which can reverse the change on switching. So such a difference may come from the face that was found, and not from the film or electrode."], "members": [{"member": "Pt(001)", "note": "Its cell has 15 Å², with an electrode strained by up to 1%. It has doubts on the k-mesh and a band edge that may pin a lower method.", "r²SCAN+rVV10": 0.57, "PBEsol": 0.43, "LDA": 0.38, "RPBE": 0.47, "TASK": 0.78}, {"member": "SrO-ended SrRuO₃(001)", "note": "Its cell has 15 Å², with an electrode strained by up to 1%. It has doubts on the k-mesh, spin and carriers that may spill into the film in r²SCAN+rVV10. ", "r²SCAN+rVV10": 1.01, "PBEsol": 0.74, "LDA": 0.69, "RPBE": 0.8, "TASK": 1.22}], "agreement": {"margin": 0.05, "all methods": {"on_each_member's_sign": {"agree": 2, "disagree": 0}, "on_each_pair's_order": {"disagree": 0}}, "PBEsol against r²SCAN+rVV10": {"on_each_member's_sign": {"agree": 2, "disagree": 0}, "on_each_pair's_order": {"disagree": 0}, "mean_difference": -0.205, "mean_absolute_difference_as_percent_of_the_mean_size": 25.9, "mean_absolute_difference_in_changes_between_members_as_percent_of_their_mean_size": 29.5}, "LDA against r²SCAN+rVV10": {"on_each_member's_sign": {"agree": 2, "disagree": 0}, "on_each_pair's_order": {"disagree": 0}, "mean_difference": -0.255, "mean_absolute_difference_as_percent_of_the_mean_size": 32.3, "mean_absolute_difference_in_changes_between_members_as_percent_of_their_mean_size": 29.5}, "RPBE against r²SCAN+rVV10": {"on_each_member's_sign": {"agree": 2, "disagree": 0}, "on_each_pair's_order": {"disagree": 0}, "mean_difference": -0.155, "mean_absolute_difference_as_percent_of_the_mean_size": 19.6, "mean_absolute_difference_in_changes_between_members_as_percent_of_their_mean_size": 25.0}, "TASK against r²SCAN+rVV10": {"on_each_member's_sign": {"agree": 2, "disagree": 0}, "on_each_pair's_order": {"disagree": 0}, "mean_absolute_difference_as_percent_of_the_mean_size": 26.6, "mean_absolute_difference_in_changes_between_members_as_percent_of_their_mean_size": 0.0}}}, {"quantity": "the upward polarisation in the film's middle, as a share of the bulk's at the same strain, after relaxing from the upward state", "methods_and_checks": ["Each is a shorted, periodic stack at 0 K, relaxed in r²SCAN+rVV10 in VASP from one domain, with interfaces that the learned potential PET-MAD proposed. The other methods are single points on that structure. The electrodes are strained onto the film, by amounts and in cells that can differ between members. An alloy is one ordered arrangement. A stack with an electrode of pure Fe, Co or Ni has collinear spin, and any other has no spin, even if it's magnetic. The barriers' changes on switching also miss our mark. Eight are a mean of 0.7 eV (130%) from measured ones, which is worse than guessing no change. SrRuO₃'s screening length on BaTiO₃ is 2.1 and 3.4 times two measured ones. An electrode twice as thick moved two stacks' changes by 0.05 eV (14 and 10%). Faces of nearly the same energy can have very different barriers, and the search can miss a lower one. Between HfO₂, Hf₀.₅Zr₀.₅O₂ and ZrO₂ on one electrode, beyond the usual shift between those films, 30% of the barriers differed by over 0.25 eV (14% of their mean), and the worst by 2.5 eV, which can reverse the change on switching. So such a difference may come from the face that was found, and not from the film or electrode."], "members": [{"member": "Pt(001)", "note": "Its cell has 15 Å², with an electrode strained by up to 1%. It has doubts on the k-mesh and a band edge that may pin a lower method.", "r²SCAN+rVV10": 1.09}, {"member": "SrO-ended SrRuO₃(001)", "note": "Its cell has 15 Å², with an electrode strained by up to 1%. It has doubts on the k-mesh, spin and carriers that may spill into the film in r²SCAN+rVV10. ", "r²SCAN+rVV10": 0.65}]}, {"quantity": "the downward polarisation in the film's middle, as a share of the bulk's at the same strain, after relaxing from the downward state", "methods_and_checks": ["Each is a shorted, periodic stack at 0 K, relaxed in r²SCAN+rVV10 in VASP from one domain, with interfaces that the learned potential PET-MAD proposed. The other methods are single points on that structure. The electrodes are strained onto the film, by amounts and in cells that can differ between members. An alloy is one ordered arrangement. A stack with an electrode of pure Fe, Co or Ni has collinear spin, and any other has no spin, even if it's magnetic. The barriers' changes on switching also miss our mark. Eight are a mean of 0.7 eV (130%) from measured ones, which is worse than guessing no change. SrRuO₃'s screening length on BaTiO₃ is 2.1 and 3.4 times two measured ones. An electrode twice as thick moved two stacks' changes by 0.05 eV (14 and 10%). Faces of nearly the same energy can have very different barriers, and the search can miss a lower one. Between HfO₂, Hf₀.₅Zr₀.₅O₂ and ZrO₂ on one electrode, beyond the usual shift between those films, 30% of the barriers differed by over 0.25 eV (14% of their mean), and the worst by 2.5 eV, which can reverse the change on switching. So such a difference may come from the face that was found, and not from the film or electrode."], "members": [{"member": "Pt(001)", "note": "Its cell has 15 Å², with an electrode strained by up to 1%. It has doubts on the k-mesh and a band edge that may pin a lower method."}, {"member": "SrO-ended SrRuO₃(001)", "note": "Its cell has 15 Å², with an electrode strained by up to 1%. It has doubts on the k-mesh, spin and carriers that may spill into the film in r²SCAN+rVV10. ", "r²SCAN+rVV10": 0.69}]}, {"quantity": "the top electrode's electron barrier with the polarisation pointing away from it, less that with it pointing towards it, in eV", "methods_and_checks": ["Each is a shorted, periodic stack at 0 K, relaxed in r²SCAN+rVV10 in VASP from one domain, with interfaces that the learned potential PET-MAD proposed. The other methods are single points on that structure. The electrodes are strained onto the film, by amounts and in cells that can differ between members. An alloy is one ordered arrangement. A stack with an electrode of pure Fe, Co or Ni has collinear spin, and any other has no spin, even if it's magnetic. A barrier is the distance from the Fermi level to the film's band edge, extrapolated to its outermost cations along the straight line of the electrostatic potential at its middle's atoms, whose slope is the field. In a polar (001) fluorite that line is fitted with a tail from each face, which falls to 31% a plane, so its field is the one that the middle would have without the faces' distortions. A cubic electrode on a perovskite starts from one registry in both polarities, and otherwise each polarity has its own lowest interfaces. A change in their bonding can outweigh the imperfect screening, and reverse the sign. The barriers' changes on switching also miss our mark. Eight are a mean of 0.7 eV (130%) from measured ones, which is worse than guessing no change. SrRuO₃'s screening length on BaTiO₃ is 2.1 and 3.4 times two measured ones. An electrode twice as thick moved two stacks' changes by 0.05 eV (14 and 10%). Faces of nearly the same energy can have very different barriers, and the search can miss a lower one. Between HfO₂, Hf₀.₅Zr₀.₅O₂ and ZrO₂ on one electrode, beyond the usual shift between those films, 30% of the barriers differed by over 0.25 eV (14% of their mean), and the worst by 2.5 eV, which can reverse the change on switching. So such a difference may come from the face that was found, and not from the film or electrode."], "members": [{"member": "Pt(001)", "note": "Its cell has 15 Å², with an electrode strained by up to 1%. It has doubts on the k-mesh and a band edge that may pin a lower method.", "r²SCAN+rVV10": -1.14, "PBEsol": -1.01, "LDA": -0.99, "RPBE": -1.01, "TASK": -1.16}, {"member": "SrO-ended SrRuO₃(001)", "note": "Its cell has 15 Å², with an electrode strained by up to 1%. It has doubts on the k-mesh, spin and carriers that may spill into the film in r²SCAN+rVV10. "}]}, {"quantity": "the top electrode's effective screening length, in Å", "methods_and_checks": ["Each is a shorted, periodic stack at 0 K, relaxed in r²SCAN+rVV10 in VASP from one domain, with interfaces that the learned potential PET-MAD proposed. The other methods are single points on that structure. The electrodes are strained onto the film, by amounts and in cells that can differ between members. An alloy is one ordered arrangement. A stack with an electrode of pure Fe, Co or Ni has collinear spin, and any other has no spin, even if it's magnetic. A barrier is the distance from the Fermi level to the film's band edge, extrapolated to its outermost cations along the straight line of the electrostatic potential at its middle's atoms, whose slope is the field. In a polar (001) fluorite that line is fitted with a tail from each face, which falls to 31% a plane, so its field is the one that the middle would have without the faces' distortions. The effective screening length is ε₀ times the barrier's change on switching, over the displacement field's. A cubic electrode on a perovskite starts from one registry in both polarities, and otherwise each polarity has its own lowest interfaces. A change in their bonding can outweigh the imperfect screening, and reverse the sign. The barriers' changes on switching also miss our mark. Eight are a mean of 0.7 eV (130%) from measured ones, which is worse than guessing no change. SrRuO₃'s screening length on BaTiO₃ is 2.1 and 3.4 times two measured ones. An electrode twice as thick moved two stacks' changes by 0.05 eV (14 and 10%). Faces of nearly the same energy can have very different barriers, and the search can miss a lower one. Between HfO₂, Hf₀.₅Zr₀.₅O₂ and ZrO₂ on one electrode, beyond the usual shift between those films, 30% of the barriers differed by over 0.25 eV (14% of their mean), and the worst by 2.5 eV, which can reverse the change on switching. So such a difference may come from the face that was found, and not from the film or electrode."], "members": [{"member": "Pt(001)", "note": "Its cell has 15 Å², with an electrode strained by up to 1%. It has doubts on the k-mesh and a band edge that may pin a lower method.", "r²SCAN+rVV10": -0.052}, {"member": "SrO-ended SrRuO₃(001)", "note": "Its cell has 15 Å², with an electrode strained by up to 1%. It has doubts on the k-mesh, spin and carriers that may spill into the film in r²SCAN+rVV10. "}]}, {"quantity": "the built-in voltage, as the top's electron barrier less the bottom's at no displacement field, in V", "methods_and_checks": ["Each is a shorted, periodic stack at 0 K, relaxed in r²SCAN+rVV10 in VASP from one domain, with interfaces that the learned potential PET-MAD proposed. The other methods are single points on that structure. The electrodes are strained onto the film, by amounts and in cells that can differ between members. An alloy is one ordered arrangement. A stack with an electrode of pure Fe, Co or Ni has collinear spin, and any other has no spin, even if it's magnetic. A barrier is the distance from the Fermi level to the film's band edge, extrapolated to its outermost cations along the straight line of the electrostatic potential at its middle's atoms, whose slope is the field. In a polar (001) fluorite that line is fitted with a tail from each face, which falls to 31% a plane, so its field is the one that the middle would have without the faces' distortions. The four built-in voltages that we checked against measurements were a mean of 1.3 V (about 190%) off, and two had the wrong sign. Faces of nearly the same energy can have very different barriers, and the search can miss a lower one. Between HfO₂, Hf₀.₅Zr₀.₅O₂ and ZrO₂ on one electrode, beyond the usual shift between those films, 30% of the barriers differed by over 0.25 eV (14% of their mean), and the worst by 2.5 eV, which can reverse the change on switching. So such a difference may come from the face that was found, and not from the film or electrode."], "members": [{"member": "Pt(001)", "note": "Its cell has 15 Å², with an electrode strained by up to 1%. It has doubts on the k-mesh and a band edge that may pin a lower method.", "r²SCAN+rVV10": 0.31, "PBEsol": 0.31, "LDA": 0.3, "RPBE": 0.31, "TASK": 0.33}, {"member": "SrO-ended SrRuO₃(001)", "note": "Its cell has 15 Å², with an electrode strained by up to 1%. It has doubts on the k-mesh, spin and carriers that may spill into the film in r²SCAN+rVV10. "}]}, {"quantity": "the energy polarised upwards less downwards, in J/m²", "methods_and_checks": ["Each is a shorted, periodic stack at 0 K, relaxed in r²SCAN+rVV10 in VASP from one domain, with interfaces that the learned potential PET-MAD proposed. The other methods are single points on that structure. The electrodes are strained onto the film, by amounts and in cells that can differ between members. An alloy is one ordered arrangement. A stack with an electrode of pure Fe, Co or Ni has collinear spin, and any other has no spin, even if it's magnetic. These energies have no measured values to be checked against. Faces of nearly the same energy can have very different barriers, and the search can miss a lower one. Between HfO₂, Hf₀.₅Zr₀.₅O₂ and ZrO₂ on one electrode, beyond the usual shift between those films, 30% of the barriers differed by over 0.25 eV (14% of their mean), and the worst by 2.5 eV, which can reverse the change on switching. So such a difference may come from the face that was found, and not from the film or electrode."], "members": [{"member": "Pt(001)", "note": "Its cell has 15 Å², with an electrode strained by up to 1%. It has doubts on the k-mesh and a band edge that may pin a lower method.", "r²SCAN+rVV10": -0.98, "PBEsol": -0.93, "LDA": -0.72, "RPBE": -1.43}, {"member": "SrO-ended SrRuO₃(001)", "note": "Its cell has 15 Å², with an electrode strained by up to 1%. It has doubts on the k-mesh, spin and carriers that may spill into the film in r²SCAN+rVV10. ", "r²SCAN+rVV10": 0.36, "PBEsol": 0.38, "LDA": 0.44, "RPBE": 0.27}], "agreement": {"margin": 0.03, "all methods": {"on_each_member's_sign": {"agree": 2, "disagree": 0}, "on_each_pair's_order": {"disagree": 0}}, "PBEsol against r²SCAN+rVV10": {"on_each_member's_sign": {"agree": 2, "disagree": 0}, "on_each_pair's_order": {"disagree": 0}, "mean_difference": 0.035, "mean_absolute_difference_as_percent_of_the_mean_size": 5.2, "mean_absolute_difference_in_changes_between_members_as_percent_of_their_mean_size": 2.2}, "LDA against r²SCAN+rVV10": {"on_each_member's_sign": {"agree": 2, "disagree": 0}, "on_each_pair's_order": {"disagree": 0}, "mean_difference": 0.17, "mean_absolute_difference_as_percent_of_the_mean_size": 25.4, "mean_absolute_difference_in_changes_between_members_as_percent_of_their_mean_size": 13.4}, "RPBE against r²SCAN+rVV10": {"on_each_member's_sign": {"agree": 2, "disagree": 0}, "on_each_pair's_order": {"disagree": 0}, "mean_difference": -0.27, "mean_absolute_difference_as_percent_of_the_mean_size": 40.3, "mean_absolute_difference_in_changes_between_members_as_percent_of_their_mean_size": 26.9}}}]}